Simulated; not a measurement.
{"formula": "NaCdF3", "space_group": "R3c", "property": "spin–orbit splittings at the band edges", "method": {"name": "r²SCAN with spin–orbit coupling", "program": "dft", "known_error": "In our tests on 11 semiconductors with no atom heavier than tellurium, r²SCAN's split-off energies were typically 5% under the measured ones (in Carrier and Wei, arXiv:cond-mat/0403409), while its gaps are usually too narrow, and its spin splittings have had only one test against measurement (Sakano et al., arXiv:1205.3005)."}, "notes": ["The bands, and so the gap, were made self-consistent with spin–orbit coupling, with no atom moved.", "The remaining notes are on the crystal's structure and ground state.", "The gap of a halide in r²SCAN is typically 25 to 35% too narrow, by our tests."], "structure": {"cell": {"a": 5.727, "c": 14.995}, "sites": [["Na", "6a", 0, 0, 0], ["Cd", "6a", 0, 0, 0.211], ["F", "18b", 0.0444, 0.3642, 0.2764]], "relaxed_in": "r²SCAN", "starting_structure": "a calculated one from the Materials Project"}, "values": {"r²SCAN_gap_without_the_coupling_eV": 4.22, "r²SCAN_gap_with_the_coupling_eV": 4.2, "valence_top_at": "Γ", "conduction_bottom_at": "Γ", "valence_spin_splitting_meV": 0, "valence_spin_splitting_coefficient_α_eV_Å": "under 0.05", "conduction_spin_splitting_meV": 0, "conduction_spin_splitting_coefficient_α_eV_Å": "under 0.05"}, "ground_state": {"method": "r²SCAN", "program": "dft", "energy_above_hull_meV_per_atom": 20, "magnetic_order": "none"}, "notes_on_the_results": {"notes": ["Without the coupling, neither edge is a threefold level that lies clear of the other bands, so no split-off energy is given.", "Spins at the valence edge: the band's two branches lie within 1 meV of each other. Near Γ they have no splitting that is linear in k, or one with a coefficient under 0.05 eV Å. The fit gives about 0.033, which is too small to be resolved here.", "Spins at the conduction edge: the band's two branches lie within 1 meV of each other. Near Γ they have no splitting that is linear in k, or one with a coefficient under 0.05 eV Å."]}, "run_times": {"this_property": ["r²SCAN+SOC single point with band energies (10 atoms, 4×4×4 k-mesh, with a search for the band edges over many further k-points): 20 s on 16 vCPUs (Intel Xeon)."]}}